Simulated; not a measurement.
{"formula": "Rb4Sm3BiSe8", "space_group": "R-3m", "property": "relaxed structure and formation energy", "method": {"name": "r²SCAN+rVV10", "program": "our DFT code"}, "notes": ["A learned potential took the relaxation's first steps, and DFT finished it. No distortion of lower symmetry was looked for, except any that an order of spins or orbitals brings, so the crystal may be unstable against one.", "The values with spin–orbit coupling rest on a further run, with no atom moved. All the others leave it out. In our tests on four compounds of Pb, formation energies lay 0.12 eV per atom below measured enthalpies on average without the coupling, and 0.03 below with it.", "The hull is built from a list of measured and predicted phases of these elements, in the same method. Most of those were relaxed by a learned potential and then loosely by DFT, which in a few left the potential's cell as it was.", "A label such as Rb1 counts that element's sites, in the structure's order.", "Our list of phases has no other structure of this formula, so none was compared.", "Sm is calculated as trivalent, with its 4f electrons held in the core, so their moment and levels are left out. Its PAW file is pslibrary's, regenerated with an added f projector that was set by agreement with VASP.", "Holding 4f in the core leaves false steps in formation energy from one lanthanide to the next. The energy above the hull mostly cancels these steps. A frozen 4f shell overstates the lanthanides' contraction. In our r²SCAN tests against measured cells, insulators' volumes were typically 2% too large with Pr or Nd and 1 to 2% too small with Dy to Tm, against 0.5% too large with Y, La or Lu. Sm's empty 4f level may really lie below the conduction band, and narrow the gap.", "Without spin–orbit coupling, the gap in r²SCAN+rVV10 of a compound of Pb, Bi or Po can be far wider than the real one, as it is in PbTe and Bi₂Te₃.", "With spin–orbit coupling a gap in r²SCAN+rVV10 is usually too narrow, so it needn't be nearer the real one than the gap without.", "Its values with spin–orbit coupling are our DFT code's without it, plus the changes that VASP finds in r²SCAN, since our DFT code can't add it with our PAW files that hold 4f electrons in the core."], "caution": "Some of these results are doubtful; see the notes after them.", "structure": {"cell": {"a": 8.569, "c": 23.705}, "sites": [["Rb", "3a", 0, 0, 0], ["Rb", "9e", 0.5, 0, 0], ["Sm", "9d", 0.5, 0, 0.5], ["Bi", "3b", 0, 0, 0.5], ["Se", "6c", 0, 0, 0.2337], ["Se", "18h", 0.1656, 0.8344, 0.0993]], "relaxed_in": "r²SCAN+rVV10", "before_relaxation": {"source": "a calculated one from the Alexandria database", "space_group": "R-3m", "cell": {"a": 8.673, "c": 24.045}, "sites": [["Rb", "3a", 0, 0, 0], ["Rb", "9e", 0.5, 0, 0], ["Sm", "9d", 0.5, 0, 0.5], ["Bi", "3b", 0, 0, 0.5], ["Se", "6c", 0, 0, 0.2329], ["Se", "18h", 0.1654, 0.8346, 0.1]]}}, "values": {"formation_energy_eV_per_atom": -1.755, "energy_above_hull_meV_per_atom": 0, "band_gap_eV": 2.48, "density_g_per_cm3": 5.4, "volume_Å3_per_atom": 31.4, "magnetic_order_without_4f_moments": "none", "formation_energy_with_spin_orbit_eV_per_atom": -1.734, "band_gap_with_spin_orbit_eV": 2.14, "dimensions_of_bonding": 3, "is_polar": false, "nearest_neighbours_Å": {"Sm–Se": 2.94, "Bi–Se": 2.96, "Rb–Se": 3.4}, "neighbours": {"Rb1": "6 Se at 3.40 Å [RbSe₆ octahedron, angles 77 to 103°]", "Rb2": "6 Se at 3.42 Å [RbSe₆ octahedron, angles 78 to 102°]", "Sm": "6 Se at 2.94 Å [SmSe₆ octahedron, angles 86 to 94°]", "Bi": "6 Se at 2.96 Å [BiSe₆ octahedron, angles 86 to 94°]", "Se1": "3 Sm at 2.94 Å and 3 Rb at 3.42 Å", "Se2": "2 Sm at 2.94 Å, 1 Bi at 2.96 Å and 3 Rb (1 at 3.40 and 2 at 3.42 Å)"}, "lowest_mixture_of_other_formulas": [{"formula": "RbSmSe2", "space_group": "R-3m", "share_of_atoms": 0.75, "formation_energy_eV_per_atom": -2.035, "structure_is_from": "the Materials Project"}, {"formula": "RbBiSe2", "space_group": "R-3m", "share_of_atoms": 0.25, "formation_energy_eV_per_atom": -0.917, "structure_is_by_analogy": true}], "energy_above_that_mixture_meV_per_atom": 0}, "notes_on_the_results": {"notes": ["Through its 6 Se, Sm shares edges with 4 Sm and 2 Bi. Through its 6 Se, Bi shares edges with 6 Sm. That count leaves out Rb.", "The formation energy is relative to bcc Rb, rhombohedral Sm, rhombohedral Bi and trigonal Se.", "No moments survive from a start with parallel spins.", "Whether the band gap is direct is left open, since the calculated cell is nearly 4 copies of a smaller one, whose bands it folds together.", "In VASP's r²SCAN, the gap with spin–orbit coupling is 2.19 eV, against 2.52 eV without it. Its band edges weren't searched for again with spin–orbit coupling, so its gap with that may be too wide."], "on_the_method": {"known_error": "On compounds with a large volume per atom in our tests, it missed measured formation enthalpies by 0.06 eV per atom and volumes by 1.7% on average. Its competing phases and elements may have used any of our builds. Put on one zero, their energies agreed within 0.13 meV per atom in nine of ten, but about one magnetic run in fifty ended in another state."}}, "run_times": {"relaxation_and_ground_state": ["The learned potential PET-OMat, first guess at the structure, which DFT may not use (16 atoms): 7 s on 4 vCPUs (Intel Xeon).", "Our DFT code, r²SCAN+rVV10 single point (16 atoms, 25 k-points, spin-polarised): 31 s on 4 vCPUs (Intel Xeon).", "Our DFT code, r²SCAN+rVV10 single point (16 atoms, 108 k-points): 11 s on 16 vCPUs (Intel Xeon).", "Our DFT code, r²SCAN+rVV10 relaxation (16 atoms, 25 k-points, 5 steps): 13 s on 16 vCPUs (Intel Xeon).", "Our DFT code, r²SCAN+rVV10 single point with band energies, 2 runs (16 atoms, 25 k-points): 11 s (bands at 28 k-points) and 12 s (bands at 17 k-points) on 16 vCPUs (Intel Xeon)."]}}